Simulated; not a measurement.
{"material": "amorphous Ti₃₈Ba₃₁Nb₃₁ oxide", "family": "optical oxide films and glasses", "design": {"base": "Nb", "second": "Ti", "second_percent": 38, "third": "Ba", "third_percent": 31, "fourth": null, "fourth_percent": 0}, "nominal_atomic_percent": {"Ba": 10.9, "Nb": 10.9, "O": 64.85, "Ti": 13.36}, "method": "One cell of this glass, which learned potentials quenched from the melt and DFT then relaxed. One cell's values scatter about the glass's. Springs kept the hot anions from pairing. So fast a quench leaves more disorder than a real glass has, and the composition may really crystallise or unmix. VASP then calculated the cells in r²SCAN+rVV10 at one k-point, without spin. A cell counts as relaxed if no force is over 0.15 eV/Å. A learned potential proposes how the ions follow a strain or a field, and directions in which it slides are pinned. That can leave one cell's modulus a fifth too high. The moduli are Voigt's averages, an upper bound. Neighbours are counted within 1.32 times the cation's usual distance to its three nearest anions, and their means are over the cations. The mean bond length averages each kind of bond's median. The formation energy is from the elements' crystals and molecules, whose runs had their own cutoff and k-meshes, with no correction. The electrons' responses are plain r²SCAN's. The spectrum is of independent electrons on a finer mesh, with the empty bands raised by HSE06's shift. Tauc's line is fitted where α is 30,000 to 200,000 per cm, and no gap is given where it ends well below the cells' lowest transitions. The index is at 633 nm, from ε∞ in a finite field, with that spectrum's dispersion.", "check_against_measurements": {"summary": "Against measurements on dense films and bulk glasses of oxides and oxynitrides, this method's mean error, and its root-mean-square error in a change, were: density 1% low and 5% (45 cases); Young's modulus 18% low and 21% (29 cases); index 1% high and 3% (34 cases); dielectric constant κ 3% low and 37% (76 cases); Tauc gap 13% low and 23% (31 cases, and 1 with no value). Over amorphous materials of all sorts, they were 1% high and 2% for 50 bond lengths, and 1% high and 13% for 53 coordination numbers. No formation energy or thermal conductivity was compared.", "properties": {"density": {"bar": "met", "least_change_taken_as_resolved": "12%"}, "Young's modulus": {"bar": "missed, with an error in a change of 21% (23% among films), against a bar of 11% and 64% for predicting no change", "least_change_taken_as_resolved": "26%"}, "refractive index": {"bar": "missed, with an error in a change of 4.1% among films, against a bar of 3.5% and 19% for predicting no change", "least_change_taken_as_resolved": "7%"}, "dielectric constant κ": {"bar": "missed, with an error in a change of 37% (45% among films), against a bar of 15% and 90% for predicting no change", "least_change_taken_as_resolved": "57%"}, "Tauc gap": {"bar": "missed, with an error in a change of 23%, against a bar of 9% and 39% for predicting no change", "least_change_taken_as_resolved": "26%"}, "mean bond length": {"bar": "missed, with an error in a change of 2.7% among films, against a bar of 2% and 22% for predicting no change", "least_change_taken_as_resolved": "4%"}, "mean coordination number": {"bar": "missed, with an error in a change of 13% (15% among films), against a bar of 10% and 69% for predicting no change", "least_change_taken_as_resolved": "17%"}}}, "atoms_in_the_cell": {"Ba": 11, "Nb": 10, "O": 64, "Ti": 14}, "density_g_per_cm3": 4.576, "youngs_modulus_gpa": 67.15, "mean_coordination": 6.057, "mean_bond_length_angstrom": 2.262, "formation_energy_ev_per_atom": -3.24, "bulk_modulus_gpa": 68.118, "shear_modulus_gpa": 25.136, "failures": [], "structure_from_the_learned_potential": {"cubic_cell_side_angstrom": 11.448, "positions_angstrom": {"Ba": [[11.127, 9.994, 4.203], [6.446, 7.087, 0.221], [4.85, 10.668, 10.227], [1.651, 5.407, 2.505], [7.369, 3.84, 5.001], [10.949, 6.091, 5.834], [5.946, 3.077, 0.84], [2.614, 1.039, 2.577], [9.643, 4.318, 11.01], [0.811, 10.817, 8.426], [2.299, 6.536, 9.765]], "Nb": [[1.862, 3.046, 11.246], [6.452, 4.051, 8.79], [5.516, 1.147, 6.479], [10.146, 8.954, 11.064], [8.264, 0.015, 9.822], [8.026, 7.825, 5.573], [5.226, 7.397, 7.745], [9.678, 2.176, 8.033], [6.28, 10.914, 2.114], [9.292, 6.964, 2.578]], "O": [[9.149, 10.694, 0.001], [10.439, 0.751, 6.842], [3.204, 9.19, 4.641], [0.654, 3.402, 6.111], [8.425, 9.961, 5.756], [6.978, 0.984, 10.595], [4.89, 7.607, 9.493], [10.861, 0.198, 2.197], [7.815, 2.818, 2.76], [2.204, 6.277, 5.067], [10.599, 5.832, 3.108], [9.982, 1.052, 9.697], [7.096, 1.171, 5.36], [9.549, 3.056, 6.285], [1.244, 8.058, 3.258], [2.35, 3.786, 9.479], [5.962, 7.946, 5.261], [5.05, 5.315, 4.9], [0.191, 10.386, 11.24], [7.318, 9.909, 9.301], [9.916, 9.754, 9.14], [9.527, 2.003, 0.858], [4.954, 3.268, 9.568], [6.228, 9.6, 0.849], [0.259, 7.945, 10.844], [8.58, 5.984, 1.218], [5.993, 5.571, 7.82], [2.463, 10.108, 1.644], [4.675, 0.899, 8.208], [11.134, 3.153, 8.792], [2.552, 9.429, 10.074], [9.443, 7.92, 7.126], [2.485, 7.665, 0.909], [6.088, 2.876, 7.125], [9.578, 0.799, 4.506], [7.962, 0.14, 2.423], [4.08, 8.841, 6.994], [0.83, 5.526, 7.964], [8.228, 6.069, 5.847], [5.456, 10.313, 3.696], [4.017, 1.405, 5.409], [8.311, 3.347, 8.707], [10.555, 2.88, 3.566], [6.971, 4.778, 10.427], [8.121, 0.734, 7.879], [1.134, 1.188, 4.863], [0.809, 4.545, 0.107], [5.074, 0.722, 1.511], [0.793, 1.639, 0.37], [5.79, 5.328, 2.201], [3.58, 6.471, 7.095], [8.875, 7.694, 10.2], [3.08, 3.277, 1.138], [7.466, 7.13, 3.449], [3.122, 3.771, 7.037], [2.774, 3.638, 4.493], [2.972, 1.407, 10.278], [7.005, 8.081, 7.497], [9.581, 7.984, 4.414], [4.331, 7.489, 2.859], [5.729, 10.692, 6.43], [1.15, 8.562, 6.636], [9.85, 8.457, 1.481], [2.053, 1.669, 7.62]], "Ti": [[2.785, 8.556, 2.66], [9.13, 1.698, 2.685], [8.598, 8.57, 8.573], [10.855, 2.149, 5.13], [2.611, 7.938, 6.002], [3.497, 2.212, 8.806], [1.185, 3.844, 7.898], [10.661, 0.552, 0.524], [2.31, 2.304, 5.77], [8.575, 0.222, 6.013], [4.997, 9.512, 5.286], [1.699, 9.192, 0.117], [5.639, 6.455, 3.513], [3.429, 5.01, 5.657]]}}, "structure_relaxed_by_dft": {"cubic_cell_side_angstrom": 11.447, "positions_angstrom": {"Ba": [[11.149, 10.012, 4.277], [6.496, 7.093, 0.147], [4.852, 10.657, 10.22], [1.659, 5.427, 2.504], [7.403, 3.856, 4.999], [10.973, 6.132, 5.84], [5.917, 3.082, 0.839], [2.596, 1.064, 2.563], [9.632, 4.26, 11.049], [0.823, 10.864, 8.47], [2.318, 6.564, 9.773]], "Nb": [[1.85, 3.063, 11.226], [6.469, 4.036, 8.793], [5.505, 1.157, 6.472], [10.151, 8.944, 11.053], [8.276, 0.002, 9.837], [8.015, 7.826, 5.55], [5.252, 7.401, 7.72], [9.702, 2.171, 8.044], [6.275, 10.894, 2.111], [9.29, 6.955, 2.579]], "O": [[9.163, 10.678, 0.014], [10.459, 0.752, 6.852], [3.16, 9.216, 4.662], [0.648, 3.414, 6.108], [8.414, 9.944, 5.807], [6.99, 0.985, 10.602], [4.901, 7.643, 9.466], [10.9, 0.172, 2.226], [7.741, 2.756, 2.772], [2.198, 6.288, 5.068], [10.591, 5.824, 3.127], [9.99, 1.05, 9.7], [7.105, 1.172, 5.368], [9.545, 3.043, 6.295], [1.207, 8.082, 3.248], [2.383, 3.798, 9.463], [5.945, 7.946, 5.272], [5.079, 5.285, 4.867], [0.198, 10.398, 11.23], [7.328, 9.902, 9.322], [9.929, 9.768, 9.141], [9.474, 1.944, 0.882], [4.981, 3.229, 9.57], [6.214, 9.582, 0.844], [0.283, 7.961, 10.845], [8.571, 5.962, 1.228], [6.014, 5.574, 7.841], [2.461, 10.131, 1.649], [4.673, 0.886, 8.2], [11.166, 3.145, 8.798], [2.554, 9.444, 10.076], [9.478, 7.929, 7.115], [2.489, 7.682, 0.915], [6.075, 2.882, 7.106], [9.585, 0.778, 4.525], [7.977, 0.063, 2.459], [4.074, 8.846, 6.995], [0.84, 5.541, 7.972], [8.235, 6.084, 5.889], [5.439, 10.26, 3.666], [4.01, 1.407, 5.386], [8.32, 3.33, 8.711], [10.49, 2.862, 3.56], [6.982, 4.754, 10.435], [8.14, 0.726, 7.888], [1.126, 1.215, 4.852], [0.821, 4.576, 0.084], [5.071, 0.706, 1.511], [0.757, 1.684, 0.386], [5.75, 5.377, 2.115], [3.612, 6.464, 7.07], [8.904, 7.677, 10.17], [3.072, 3.29, 1.116], [7.46, 7.09, 3.475], [3.116, 3.793, 6.999], [2.77, 3.659, 4.461], [2.939, 1.403, 10.272], [7.024, 8.101, 7.485], [9.568, 8.012, 4.39], [4.245, 7.451, 2.941], [5.726, 10.694, 6.404], [1.137, 8.543, 6.649], [9.835, 8.433, 1.451], [2.071, 1.695, 7.605]], "Ti": [[2.76, 8.572, 2.668], [9.082, 1.656, 2.703], [8.63, 8.576, 8.547], [10.847, 2.153, 5.127], [2.61, 7.937, 6.012], [3.495, 2.204, 8.805], [1.197, 3.859, 7.893], [10.67, 0.538, 0.559], [2.313, 2.335, 5.745], [8.566, 0.222, 6.033], [4.974, 9.513, 5.283], [1.705, 9.214, 0.125], [5.62, 6.441, 3.481], [3.441, 5.025, 5.634]]}}, "run_times": ["melt and quench on the learned potential PET-MAD-S 1.6 (with VASP's single points, to correct its pressure), 6 runs (96 to 103 atoms): 4,205 to 12,384 s each on 4 vCPUs (AMD EPYC, Intel Xeon).", "r²SCAN+rVV10 relaxation in VASP, 6 runs (96 to 103 atoms): 880 to 5,901 s each on 16 vCPUs (AMD EPYC, Intel Xeon).", "r²SCAN response to a field in VASP, 4 runs (96 to 103 atoms): 2,059 to 3,053 s each on 16 vCPUs (AMD EPYC, Intel Xeon).", "r²SCAN+rVV10 force constants in VASP, 4 runs (96 to 103 atoms): 1,204 to 1,757 s each on 16 vCPUs (AMD EPYC).", "r²SCAN+rVV10 elastic constants in VASP, 6 runs (96 to 103 atoms): 916 to 2,498 s each on 16 vCPUs (AMD EPYC, Intel Xeon).", "HSE06 levels in VASP, 4 runs (96 to 103 atoms): 322 to 559 s each on 16 vCPUs (AMD EPYC, Intel Xeon).", "r²SCAN optical spectrum in VASP, 4 runs (96 to 103 atoms): 813 to 975 s each on 16 vCPUs (AMD EPYC, Intel Xeon).", "r²SCAN response to a field in VASP (again, by damped steps, as the Born charges had missed their sum rule) (103 atoms): 2,723 s on 16 vCPUs (Intel Xeon)."]}